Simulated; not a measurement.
{"formula": "MgPd2", "space_group": "Pnma", "property": "Raman spectrum", "method": {"name": "harmonic modes at Γ, from force constants by perturbation theory in r²SCAN", "program": "The DFT code, with our own scripts for the modes and their symmetries", "known_error": "In our tests on 8 metals, half of 23 measured Raman lines were met within 2.1%, but three were 13 to 15% off."}, "notes": ["The lines' areas aren't calculated.", "The k-points can move a metal's low modes far: in our tests a denser mesh raised one by half in one metal, and made a large imaginary one real in another."], "caution": "Some of these results are doubtful; see the notes after them.", "values": {"lines_allowed_by_symmetry": 18, "strongest_line_cm-1": null, "strongest_line_percent_of_area": null, "strongest_line_efficiency_1e-9_per_cm_per_sr": null, "total_efficiency_1e-9_per_cm_per_sr": null, "lines": [{"frequency_cm-1": 54, "symmetry": "Ag", "kinetic_energy_and_motion": "Pd 96%"}, {"frequency_cm-1": 89, "symmetry": "Ag", "kinetic_energy_and_motion": "Pd 93%"}, {"frequency_cm-1": 99, "symmetry": "B1g", "kinetic_energy_and_motion": "Pd 99%"}, {"frequency_cm-1": 100, "symmetry": "B2g", "kinetic_energy_and_motion": "Pd 89%"}, {"frequency_cm-1": 121, "symmetry": "Ag", "kinetic_energy_and_motion": "Pd 96%"}, {"frequency_cm-1": 123, "symmetry": "B3g", "kinetic_energy_and_motion": "Pd 95%"}, {"frequency_cm-1": 127, "symmetry": "B1g", "kinetic_energy_and_motion": "Pd 87%"}, {"frequency_cm-1": 127, "symmetry": "B2g", "kinetic_energy_and_motion": "Pd 99%"}, {"frequency_cm-1": 129, "symmetry": "B3g", "kinetic_energy_and_motion": "Pd 100%"}, {"frequency_cm-1": 143, "symmetry": "B2g", "kinetic_energy_and_motion": "Pd 99%"}, {"frequency_cm-1": 147, "symmetry": "Ag", "kinetic_energy_and_motion": "Pd 92%"}, {"frequency_cm-1": 185, "symmetry": "B2g", "kinetic_energy_and_motion": "Pd 92%"}, {"frequency_cm-1": 254, "symmetry": "Ag", "kinetic_energy_and_motion": "Mg 87%"}, {"frequency_cm-1": 262, "symmetry": "B2g", "kinetic_energy_and_motion": "Mg 88%"}, {"frequency_cm-1": 275, "symmetry": "B2g", "kinetic_energy_and_motion": "Mg 92%"}, {"frequency_cm-1": 278, "symmetry": "Ag", "kinetic_energy_and_motion": "Mg 89%"}, {"frequency_cm-1": 285, "symmetry": "B1g", "kinetic_energy_and_motion": "Mg 86%"}, {"frequency_cm-1": 286, "symmetry": "B3g", "kinetic_energy_and_motion": "Mg 94%"}], "optical_modes_by_where_symmetry_allows_them": {"Raman": "6Ag + 3B1g + 6B2g + 3B3g", "infrared": "5B1u + 2B2u + 5B3u", "neither Raman nor infrared": "3Au"}}, "structure": {"cell": {"a": 5.47, "b": 4.146, "c": 8.089}, "sites": [["Mg", "4c", 0.1664, 0.25, 0.0979], ["Pd", "4c", 0.0694, 0.25, 0.7643], ["Pd", "4c", 0.1571, 0.25, 0.4272]], "relaxed_in": "r²SCAN", "starting_structure": "a calculated one from the Materials Project"}, "ground_state": {"method": "r²SCAN", "program": "dft", "energy_above_hull_meV_per_atom": 0, "magnetic_order": "none"}, "notes_on_the_results": {"notes": ["In r²SCAN the crystal has no gap, so any laser would be in resonance.", "A separate calculation of its harmonic spectrum, by frozen waves, found no imaginary mode at its own wavevectors."]}, "run_times": {"this_property": ["r²SCAN DFPT Γ-point phonons with their ground state (12 atoms, 490 k-points): 26 min on 16 vCPUs (Intel Xeon)."]}}